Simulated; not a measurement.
{"formula": "Cr2Rh5Ir", "space_group": "Amm2", "property": "magnetic ground state among collinear orders", "method": {"name": "r²SCAN", "program": "dft", "known_error": "On metals of V to Ni other than oxides and halides in our tests, it told rightly whether a magnet has a net moment or is an antiferromagnet in 82 of 96, made strong magnets' net moments 14% too large on average, and gave moments to 13 of 22 that have no magnetic order. Its competing phases and elements may have used any of our builds. Put on one zero, their energies agreed within 0.13 meV per atom in nine of ten, but about one magnetic run in fifty ended in another state."}, "notes": ["The moments are spins alone, and a site's is that within a sphere whose radius is about 0.4 of its atom's shortest bond.", "A label such as Cr1 counts that element's sites, in the structure's order.", "The values with spin–orbit coupling rest on a further run, with no atom moved and the spins started along c. All the others leave it out.", "r²SCAN puts the magnetic metals Cr, Fe and Co too low in energy beside many of their compounds, so one that has been made can seem unstable, most of all where that element is among its competing phases.", "Plain r²SCAN's moments in the antiferromagnetic metals that we tested were about right where the measured ones are large, but 1 to 2 μB too high where those are about 2 μB or less. Plain r²SCAN also gives moments, small or large, to many metals that have no magnetic order."], "caution": "Some of these results are doubtful; see the notes after them.", "values": {"magnetic_order": "antiferromagnetic", "kind_of_order_is_decided_in_this_method": true, "net_moment_μB_per_formula_unit": 0.0, "site_moments_μB": {"Cr1": [2.46, -2.46], "Cr2": [2.49, -2.49]}, "with_spin_orbit": {"sizes_of_spin_moments_μB": {"Cr": 2.48}}, "without_it_on_the_same_k_points": {"sizes_of_spin_moments_μB": {"Cr": 2.48}}, "list_of_orders": [{"order": "the ground state's order (spins opposed in half of the Cr1–Cr2 pairs at 3.79 Å, all of the Cr1–Cr1 pairs at 4.30 Å, all of the Cr2–Cr2 pairs at 4.30 Å and none of the Cr1–Cr1 pairs at 5.41 Å)", "energy_meV_per_magnetic_atom": -19.4}, {"order": "spins opposed in half of the Cr1–Cr2 pairs at 3.79 Å, all of the Cr1–Cr1 pairs at 4.30 Å, none of the Cr2–Cr2 pairs at 4.30 Å and none of the Cr1–Cr1 pairs at 5.41 Å", "energy_meV_per_magnetic_atom": -0.2}, {"order": "parallel spins", "energy_meV_per_magnetic_atom": 0}, {"order": "spins opposed in all of the Cr1–Cr2 pairs at 3.79 Å, none of the Cr1–Cr1 pairs at 4.30 Å, none of the Cr2–Cr2 pairs at 4.30 Å and none of the Cr1–Cr1 pairs at 5.41 Å", "energy_meV_per_magnetic_atom": 12.1}]}, "structure": {"cell": {"a": 4.297, "b": 5.388, "c": 9.357}, "sites": [["Cr", "2a", 0, 0, 0], ["Cr", "2b", 0.5, 0, 0.3349], ["Rh", "2a", 0, 0, 0.4994], ["Rh", "4d", 0, 0.2475, 0.2514], ["Rh", "4e", 0.5, 0.2479, 0.0838], ["Ir", "2b", 0.5, 0, 0.8358]], "relaxed_in": "r²SCAN", "starting_structure": "a calculated one from the Open Quantum Materials Database"}, "ground_state": {"method": "r²SCAN", "program": "dft", "energy_above_hull_meV_per_atom": 25}, "notes_on_the_results": {"notes": ["By their coarse meshes of k-points, the list's energies can be several meV off.", "Spins are opposed in half of the Cr1–Cr2 pairs at 3.78 Å and in half at 3.80 Å. The spins form (100) layers 2.1 Å apart, two up and two down.", "This is the lowest state found from 13 collinear starts. The list's distances and energies, per Cr, are from rougher runs with fewer k-points, on the structure relaxed from parallel spins. With the two compared states relaxed and with the full k-points, this state lies 21 meV per Cr below parallel spins. The list leaves out further states, from +5.0 up.", "In its magnetic order, a distortion shifts atoms by up to 0.02 Å, which is averaged out in the structure that is given."]}}